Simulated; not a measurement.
{"formula": "Cs2CaMgAs2", "space_group": "Ibam", "property": "band gap", "method": {"name": "HSE06, without phonons or spin–orbit coupling, but for the values that name the coupling", "program": "dft", "known_error": "In our tests on 150 semiconductors to which it gave 1 to 4 eV, HSE06 missed the measured gap by 0.3 eV on average, and was up to about 1 eV too narrow in ionic ones."}, "notes": ["HSE06's band edges were sought on its k-mesh, at points where the ground state's bands lie at or near their edges, and where its own levels pointed to a narrower gap. So a place that symmetry doesn't fix is usually taken from those bands, and is only rough.", "Coordinates of k are in the reciprocal axes of the conventional cell."], "structure": {"cell": {"a": 6.944, "b": 16.52, "c": 6.935}, "sites": [["Cs", "8j", 0.2393, 0.3165, 0], ["Ca", "4a", 0, 0, 0.25], ["Mg", "4b", 0.5, 0, 0.25], ["As", "8j", 0.2305, 0.5862, 0]], "relaxed_in": "r²SCAN+rVV10", "starting_structure": "a calculated one from the Alexandria database"}, "values": {"band_gap_eV": 2.06, "gap_type": "indirect", "valence_top_at": "near k = (0.48, 0, 0.19)", "conduction_bottom_at": "Γ", "least_direct_gap_eV": 2.3, "least_direct_gap_at": "Γ", "band_gap_with_spin_orbit_eV": 2.04}, "ground_state": {"method": "r²SCAN+rVV10", "program": "dft", "energy_above_hull_meV_per_atom": 11, "band_gap_eV": 1.64, "magnetic_order": "none"}, "notes_on_the_results": {"notes": ["The gap with spin–orbit coupling is HSE06's, less the 0.02 eV that the coupling takes from the gap in r²SCAN on this structure."]}, "run_times": {"this_property": ["HSE06 single point with band energies (12 atoms, 32 k-points, bands at 5 k-points): 29 s on 16 vCPUs (Intel Xeon).", "r²SCAN single point, 2 runs (12 atoms): 15 s (32 k-points) and 33 s (120 k-points) on 4 vCPUs (Intel Xeon).", "r²SCAN single point with band energies (12 atoms, 32 k-points, bands at 61 k-points): 13 s on 16 vCPUs (Intel Xeon).", "r²SCAN single point with band energies, 2 runs (12 atoms, 32 k-points): 19 s (bands at 14 k-points) and 23 s (bands at 15 k-points) on 4 vCPUs (Intel Xeon).", "r²SCAN+SOC single point with band energies (12 atoms, 32 k-points, with a search for the band edges over many further k-points): 16 s on 16 vCPUs (Intel Xeon).", "Together these used 21 vCPU-minutes.", "Of these, the runs added for a study of the band edges with spin–orbit coupling (methods run: r²SCAN, r²SCAN+SOC) used 14 vCPU-minutes.", "A calculation may also rest on runs that weren't added for it."]}}